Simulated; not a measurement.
{"material": "amorphous SiO₂/largely crystalline HfO₂ with an oxide layer of 50% W and 50% Zr, at 10.9×10¹⁴ cations/cm²", "family": "thinner and thicker dipole layers between amorphous silica and largely crystalline hafnia", "design": {"dopant": "Zr", "codopant": "W", "share": 50, "cations": 12}, "added_cations_1e14_per_cm2": {"W": 5.44, "Zr": 5.44}, "method": "Learned potentials made this structure. NEP89 quenched the two films, and PET-MAD relaxed them, and then, with every mass set to 25 u, melted the middle of the stack at 5000 K, held it at 3200 K for 4.5 ps, cooled it to 1400 K in 9 ps and then to 100 K, and relaxed it. r²SCAN at 500 eV (PAW, Γ point, dipole correction) then relaxed it for up to 12 steps, towards 0.12 eV/Å. Atoms tagged 0 stayed where the potentials put them, and those tagged 2 moved as one body. The undoped stacks' and crystalline oxides' values were calculated beforehand in the DFT code, with the same PAW files. A threshold shift is the vacuum step of a blank, which is the same stack with a layer of HfO₂, less this stack's. The blank's layer has as many cations as this one. What HSE06 adds to the blank is taken from a blank with eight. No cell was tested for whether bonds still join the silica to the hafnia.", "check_against_measurements": "At this dose the method failed its check. With La, Al and Y, mean shifts from the blank were 0.37 V off, where predicting no shift gives 0.29, though the three came out in the measured order. From the stack with no layer, which wasn't the check's zero, they were 0.20 V off. The measured values were interpolated or scaled from other doses, and the other elements and quantities are unchecked at this one. No measured shift was compared for W. No measured shift was compared for Zr.", "limits": "There is no silicon channel, gate metal or fixed charge, and the layer was put at the interface by hand. The potentials have no explicit long-range electrostatics. PET-MAD's energies favour large dipoles more than r²SCAN's do, so it probably exaggerates differences between layers. The slab's free faces can set its gap. The melt's height is fixed by an assumed volume for each oxide, which the added thickness mostly repeats.", "note": "This is one small glass. Its step scatters from glass to glass by 0.6 to 1.2 V, depending on the layer, so only the mean of many is a prediction. A state's shares are as the DFT code divides it among the atoms, and another division would give other shares.", "zero_of_the_shifts": "The blank only adds HfO₂ to HfO₂, which should shift nothing, yet its vacuum step lies 0.41 ± 0.05 V from that of the stack with no layer, for an unknown cause. So the zero of these shifts is unsure by about that much, and those from the blank were mostly more negative than the measured ones. This layer's mean shift is negative from the blank and positive from the stack with no layer, so the calculation doesn't show which way it moves a threshold.", "threshold_shift_of_all_cells_V": {"mean": -0.16, "standard_error": 0.068, "cells": 128, "mean_from_the_stack_with_no_layer": 0.25}, "r2SCAN": {"vacuum_step_hafnia_less_silica_eV": -2.415, "slab_gap_eV": 2.405, "highest_filled_state_shares": {"O": 0.94, "Si": 0.04, "Hf": 0.0, "Zr": 0.01, "W": 0.0}, "lowest_empty_state_shares": {"O": 0.4, "Si": 0.0, "Hf": 0.05, "Zr": 0.01, "W": 0.55}, "threshold_shift_V": 0.866, "largest_force_left_eV_per_angstrom": 0.07, "dopants": {"W": {"effective_coordination_number": 4.69, "oxygen_bond_angstrom": 1.84, "share_of_its_oxygens_on_Si": 0.08, "share_of_its_oxygens_on_Hf": 0.31}, "Zr": {"effective_coordination_number": 5.25, "oxygen_bond_angstrom": 2.07, "share_of_its_oxygens_on_Si": 0.03, "share_of_its_oxygens_on_Hf": 0.53}}, "Si_O_Si_bridges": 47, "oxygens_on_one_Si": 3, "O_O_bonds": 0}, "structure_from_the_learned_potentials": {"cell_angstrom": [10.5, 10.5, 32.0], "elements": "O Si O Si O O O Si O O Si Si O O Si Si O Si O Si O O O O O O Si O O Si Si O Si O O O O O O O O O Si O Si Si Si Si O O O O O O O O Si Si O O O O Si Si O O Si O O O O Si O O Hf O Hf O O O O O O O Hf Hf O Hf O O O O O O O O O O O Hf O Hf O O O Hf Hf O Hf O Hf O O O O Hf O O O O O Hf Hf Hf O Hf O Hf O O O O O Hf Hf O Hf Hf Hf O Hf O Hf O O O O O O Zr W O W Zr O O O W O Zr O O O W O W O O O Zr O O O O O O O O O Zr Zr O O O W O", "tags": "100110101110011100010110001110011100100000011001011110001000101100111110121121111111111222122111222222212111222122212121222111112221211222211122111111111111111111111111111111111111111111", "positions_angstrom": [[5.9, 0.838, 12.106], [8.084, 5.656, 6.709], [2.458, 1.23, 7.905], [0.886, 1.679, 11.93], [4.028, 6.073, 10.021], [4.621, 7.228, 5.614], [2.478, 3.179, 9.93], [8.967, 0.831, 7.293], [3.96, 7.284, 12.318], [5.694, 8.036, 10.439], [3.095, 3.422, 11.41], [7.81, 8.662, 6.91], [7.625, 8.585, 8.543], [8.409, 6.634, 10.77], [3.087, 6.345, 11.321], [6.548, 9.134, 9.613], [8.011, 5.58, 8.337], [2.859, 3.557, 5.876], [8.404, 7.239, 6.382], [7.962, 6.218, 12.269], [5.014, 1.647, 7.352], [1.239, 0.171, 22.594], [10.187, 2.748, 12.014], [6.356, 9.006, 6.278], [0.539, 3.223, 8.073], [4.599, 8.04, 8.077], [6.061, 2.384, 11.498], [9.458, 4.366, 10.174], [6.355, 6.27, 12.319], [5.016, 5.669, 6.028], [3.93, 6.607, 8.503], [7.455, 9.839, 10.742], [1.231, 7.388, 9.322], [2.679, 4.914, 11.936], [9.648, 1.973, 6.344], [4.716, 5.544, 7.606], [1.013, 0.952, 10.47], [10.43, 6.488, 9.061], [6.643, 5.344, 5.944], [5.637, 10.237, 8.867], [2.336, 6.854, 8.261], [2.965, 3.714, 7.487], [6.07, 1.26, 8.498], [7.652, 2.794, 11.196], [5.511, 7.63, 12.004], [10.417, 3.417, 6.555], [4.815, 8.59, 6.548], [9.872, 9.934, 12.726], [9.85, 0.458, 8.588], [9.988, 9.559, 11.148], [8.333, 10.346, 13.089], [2.283, 2.351, 12.334], [1.762, 7.141, 10.844], [3.967, 4.629, 5.281], [7.546, 1.38, 7.851], [0.984, 8.976, 9.153], [6.938, 10.138, 12.244], [3.644, 0.997, 6.763], [3.87, 9.921, 6.333], [9.304, 4.615, 6.324], [4.655, 3.264, 11.557], [1.226, 3.705, 5.572], [9.065, 5.79, 9.543], [8.954, 3.62, 11.509], [8.76, 9.914, 6.505], [3.258, 1.998, 5.516], [0.165, 10.227, 9.794], [6.104, 8.871, 12.864], [5.848, 2.106, 9.822], [8.654, 4.787, 12.675], [0.469, 0.58, 13.04], [2.073, 2.758, 8.44], [8.552, 7.87, 19.267], [3.184, 9.029, 24.897], [8.199, 1.712, 21.083], [10.195, 2.691, 21.193], [1.432, 7.914, 25.183], [6.028, 7.475, 16.67], [1.195, 5.378, 22.685], [3.59, 1.15, 18.468], [1.576, 8.211, 23.038], [6.714, 5.76, 20.774], [2.955, 3.279, 21.288], [1.647, 5.107, 19.403], [3.087, 9.523, 22.519], [3.142, 4.614, 22.791], [6.699, 8.344, 21.245], [10.183, 0.001, 26.286], [8.432, 4.099, 26.712], [4.93, 4.098, 26.719], [0.746, 3.536, 14.723], [8.434, 1.293, 26.661], [1.435, 9.353, 26.709], [6.32, 0.771, 21.657], [5.044, 5.616, 22.81], [3.705, 8.668, 20.805], [10.182, 9.029, 24.896], [8.431, 9.351, 26.712], [4.932, 6.542, 26.662], [3.184, 5.249, 26.288], [10.18, 1.252, 24.701], [3.184, 10.498, 26.288], [1.429, 6.543, 26.654], [8.71, 0.167, 22.444], [1.428, 1.294, 26.658], [10.245, 9.343, 22.741], [10.063, 4.174, 22.66], [10.242, 7.971, 21.295], [6.683, 10.499, 26.288], [3.185, 3.779, 24.897], [8.431, 2.663, 25.186], [8.371, 2.944, 23.08], [6.678, 3.78, 24.898], [3.184, 1.252, 24.706], [4.933, 9.35, 26.715], [1.604, 1.774, 21.388], [6.677, 6.503, 24.706], [8.471, 5.504, 22.719], [6.68, 9.03, 24.896], [1.251, 2.338, 19.151], [10.182, 6.501, 24.701], [8.431, 7.914, 25.185], [6.681, 5.248, 26.29], [1.192, 6.51, 20.936], [4.907, 3.098, 23.034], [3.537, 5.098, 18.586], [8.467, 3.166, 19.377], [10.391, 3.858, 19.224], [1.435, 4.101, 26.711], [3.184, 6.502, 24.704], [4.936, 1.293, 26.664], [4.915, 8.621, 23.069], [8.434, 6.54, 26.656], [6.863, 9.68, 22.729], [6.742, 4.505, 22.781], [10.184, 3.777, 24.896], [4.932, 7.912, 25.187], [1.434, 2.663, 25.184], [10.183, 5.249, 26.285], [3.509, 0.809, 21.641], [5.008, 7.093, 21.346], [8.41, 8.236, 23.091], [4.932, 2.662, 25.188], [6.681, 1.254, 24.704], [10.466, 0.131, 17.743], [3.69, 2.95, 14.7], [6.346, 2.907, 13.2], [6.044, 1.838, 19.165], [6.729, 3.264, 21.187], [8.697, 9.549, 18.305], [1.601, 0.581, 18.328], [1.771, 7.813, 19.485], [6.587, 5.883, 16.507], [8.371, 7.082, 21.102], [7.812, 3.375, 15.7], [3.141, 6.138, 21.422], [6.97, 10.289, 17.632], [3.343, 8.2, 18.673], [5.416, 4.7, 17.542], [4.833, 2.267, 21.114], [4.57, 6.768, 19.369], [0.201, 6.313, 15.143], [4.695, 3.952, 19.773], [9.507, 7.567, 14.879], [10.384, 8.813, 13.821], [5.366, 0.686, 17.938], [8.485, 7.334, 13.31], [9.151, 8.525, 16.323], [5.738, 5.146, 15.05], [9.481, 4.362, 15.548], [7.712, 5.495, 17.98], [2.379, 9.514, 17.669], [4.768, 9.417, 18.408], [1.355, 2.92, 23.136], [1.474, 0.038, 20.019], [2.664, 4.208, 16.939], [8.243, 6.099, 15.492], [1.868, 1.544, 16.483], [8.687, 0.328, 19.793], [5.902, 3.118, 14.957], [6.72, 4.254, 19.238], [5.342, 1.466, 16.337], [10.231, 4.114, 17.282], [9.936, 5.346, 20.67], [2.219, 3.07, 15.656], [3.212, 6.924, 17.434]]}, "structure_after_r2SCAN": {"cell_angstrom": [10.5, 10.5, 32.0], "elements": "O Si O Si O O O Si O O Si Si O O Si Si O Si O Si O O O O O O Si O O Si Si O Si O O O O O O O O O Si O Si Si Si Si O O O O O O O O Si Si O O O O Si Si O O Si O O O O Si O O Hf O Hf O O O O O O O Hf Hf O Hf O O O O O O O O O O O Hf O Hf O O O Hf Hf O Hf O Hf O O O O Hf O O O O O Hf Hf Hf O Hf O Hf O O O O O Hf Hf O Hf Hf Hf O Hf O Hf O O O O O O Zr W O W Zr O O O W O Zr O O O W O W O O O Zr O O O O O O O O O Zr Zr O O O W O", "tags": "100110101110011100010110001110011100100000011001011110001000101100111110121121111111111222122111222222212111222122212121222111112221211222211122111111111111111111111111111111111111111111", "positions_angstrom": [[5.928, 0.872, 12.194], [8.084, 5.656, 6.709], [2.458, 1.23, 7.905], [0.936, 1.707, 11.902], [4.039, 6.071, 10.019], [4.621, 7.228, 5.614], [2.486, 3.18, 9.929], [8.967, 0.831, 7.293], [3.972, 7.276, 12.316], [5.711, 8.037, 10.442], [3.139, 3.413, 11.397], [7.81, 8.662, 6.91], [7.625, 8.585, 8.543], [8.442, 6.668, 10.783], [3.099, 6.334, 11.318], [6.554, 9.141, 9.614], [8.011, 5.58, 8.337], [2.859, 3.557, 5.876], [8.404, 7.239, 6.382], [7.986, 6.233, 12.271], [5.014, 1.647, 7.352], [1.287, 0.161, 22.564], [10.322, 2.864, 11.976], [6.356, 9.006, 6.278], [0.539, 3.223, 8.073], [4.599, 8.04, 8.077], [6.107, 2.382, 11.513], [9.386, 4.364, 10.153], [6.381, 6.279, 12.319], [5.016, 5.669, 6.028], [3.93, 6.607, 8.503], [7.436, 9.868, 10.754], [1.234, 7.387, 9.322], [2.718, 4.897, 11.942], [9.648, 1.973, 6.344], [4.716, 5.544, 7.606], [1.034, 0.954, 10.456], [10.43, 6.488, 9.061], [6.643, 5.344, 5.944], [5.637, 10.237, 8.867], [2.336, 6.854, 8.261], [2.965, 3.714, 7.487], [6.07, 1.26, 8.498], [7.747, 2.68, 11.315], [5.52, 7.628, 12.002], [10.417, 3.417, 6.555], [4.815, 8.59, 6.548], [9.884, 9.976, 12.697], [9.85, 0.458, 8.588], [9.98, 9.585, 11.13], [8.344, 10.326, 13.108], [2.363, 2.31, 12.322], [1.767, 7.122, 10.843], [3.967, 4.629, 5.281], [7.546, 1.38, 7.851], [0.984, 8.976, 9.153], [6.942, 10.145, 12.264], [3.644, 0.997, 6.763], [3.87, 9.921, 6.333], [9.304, 4.615, 6.324], [4.704, 3.271, 11.512], [1.226, 3.705, 5.572], [9.058, 5.808, 9.541], [8.996, 3.623, 11.519], [8.76, 9.914, 6.505], [3.258, 1.998, 5.516], [0.177, 10.237, 9.779], [6.107, 8.872, 12.867], [5.937, 2.092, 9.845], [8.675, 4.799, 12.674], [0.439, 0.65, 13.021], [2.073, 2.758, 8.44], [8.635, 8.001, 19.263], [3.232, 8.965, 24.908], [8.239, 1.762, 21.069], [10.244, 2.752, 21.191], [1.48, 7.85, 25.194], [6.113, 7.582, 16.741], [1.259, 5.352, 22.706], [3.624, 1.237, 18.491], [1.63, 8.205, 23.05], [6.764, 5.818, 20.797], [2.996, 3.315, 21.334], [1.721, 5.171, 19.452], [3.136, 9.55, 22.522], [3.227, 4.654, 22.824], [6.752, 8.402, 21.244], [10.231, -0.063, 26.297], [8.479, 4.035, 26.723], [4.978, 4.034, 26.73], [0.807, 3.619, 14.729], [8.482, 1.229, 26.672], [1.482, 9.289, 26.72], [6.374, 0.819, 21.698], [5.115, 5.639, 22.833], [3.776, 8.741, 20.811], [10.23, 8.965, 24.907], [8.479, 9.287, 26.722], [4.98, 6.478, 26.673], [3.232, 5.185, 26.299], [10.227, 1.188, 24.712], [3.232, 10.434, 26.299], [1.477, 6.479, 26.666], [8.77, 0.165, 22.387], [1.476, 1.23, 26.669], [10.288, 9.354, 22.778], [10.108, 4.188, 22.688], [10.292, 8.008, 21.323], [6.73, 10.435, 26.299], [3.233, 3.715, 24.908], [8.479, 2.599, 25.197], [8.425, 2.931, 23.104], [6.726, 3.716, 24.909], [3.232, 1.188, 24.717], [4.981, 9.286, 26.726], [1.644, 1.811, 21.394], [6.725, 6.439, 24.717], [8.526, 5.501, 22.743], [6.728, 8.966, 24.907], [1.294, 2.43, 19.14], [10.23, 6.437, 24.712], [8.479, 7.85, 25.196], [6.729, 5.184, 26.301], [1.255, 6.56, 20.988], [4.958, 3.106, 23.065], [3.59, 5.168, 18.596], [8.511, 3.241, 19.397], [10.443, 3.946, 19.227], [1.483, 4.037, 26.722], [3.232, 6.438, 24.715], [4.984, 1.229, 26.675], [4.966, 8.62, 23.088], [8.482, 6.476, 26.666], [6.919, 9.708, 22.737], [6.806, 4.521, 22.819], [10.231, 3.713, 24.907], [4.98, 7.848, 25.198], [1.482, 2.599, 25.195], [10.231, 5.185, 26.296], [3.554, 0.846, 21.669], [5.076, 7.13, 21.363], [8.455, 8.25, 23.11], [4.979, 2.598, 25.199], [6.729, 1.19, 24.715], [10.506, 0.271, 17.714], [3.739, 3.083, 14.674], [6.333, 3.016, 13.217], [6.082, 1.889, 19.206], [6.772, 3.311, 21.212], [8.759, 9.664, 18.237], [1.656, 0.674, 18.314], [1.826, 7.877, 19.545], [6.661, 5.988, 16.561], [8.429, 7.148, 21.038], [7.846, 3.496, 15.729], [3.199, 6.214, 21.507], [7.015, 10.418, 17.602], [3.379, 8.284, 18.706], [5.467, 4.766, 17.56], [4.872, 2.305, 21.126], [4.596, 6.828, 19.405], [0.279, 6.376, 15.11], [4.726, 4.026, 19.815], [9.583, 7.627, 14.854], [10.438, 8.836, 13.755], [5.405, 0.772, 17.942], [8.493, 7.327, 13.354], [9.235, 8.627, 16.279], [5.807, 5.292, 15.094], [9.536, 4.438, 15.542], [7.731, 5.602, 18.078], [2.394, 9.579, 17.69], [4.808, 9.5, 18.403], [1.367, 2.865, 23.164], [1.501, 0.118, 20.001], [2.695, 4.29, 16.951], [8.335, 6.182, 15.59], [1.958, 1.611, 16.453], [8.698, 0.416, 19.74], [5.933, 3.248, 14.97], [6.754, 4.3, 19.261], [5.362, 1.629, 16.382], [10.263, 4.228, 17.293], [9.984, 5.426, 20.68], [2.283, 3.158, 15.652], [3.252, 7.009, 17.467]]}, "run_times": ["melt and quench of 2 cells with the learned potential PET-MAD, 64 runs (186 atoms): 4,592 to 6,851 s each on 4 vCPUs (AMD EPYC).", "r²SCAN relaxation, 128 runs (186 atoms): 148 to 1,033 s each on 16 vCPUs (AMD EPYC, Intel Xeon).", "HSE06 single point, 4 runs (186 atoms): 611 to 1,264 s each on 16 vCPUs (AMD EPYC, Intel Xeon)."]}